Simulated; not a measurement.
{"material": "amorphous La₀.₇Si₀.₃O₁.₆₅ on GaN", "family": "amorphous insulators on GaN and silicon carbide", "design": {"channel": "GaN", "host": "La", "guest": "Si", "share": 0.3, "nitrogen": 0}, "what": "one periodic stack of amorphous La₀.₇Si₀.₃O₁.₆₅ and GaN(0001), with two interfaces", "formula": "Ga120La28H18N120O75Si12", "method": "Quenched from the melt with the learned potential PET-MAD, and partly relaxed in r²SCAN with the channel's inner planes held. The barriers use this stack's line-up, HSE06 edges for the channel, and dielectric-dependent PBE0 edges for the vibrating glass. The channel is two mirrored halves, whose backs are capped with hydrogen and face each other across a gap.", "check_against_measurements": {"summary": "Barriers for holes were compared with 18 photoemission values from three groups, mostly of simple oxides on GaN. A change of insulator within one group's values was 0.63 eV off, against 1.03 eV for predicting no change, but among the metal oxides alone it was hardly better than predicting no change. Barriers for electrons failed the same check (1.6 eV off, no better than no change), and oxynitrides, the interface's own dipole and the other properties are unchecked.", "properties": {"barrier for holes": {"bar": "missed, with an error in a change of 0.63 eV, where 0.5 was allowed and predicting no change gives 1.03", "least_change_taken_as_resolved": "0.65 eV"}}, "failed": {"barrier for electrons": "an error in a change of 1.63 eV, against a bar of 0.50 and 1.60 for predicting no change"}}, "known_limit": "Against 12 measured cases on GaN and SiC, ten of this method's conduction edges were within about 0.8 eV, as often high as low. MgO's was about 3 eV too low, and that of an oxide of Al and Ti 1.5 eV too high. So a change in the barrier for electrons between insulators was no better than predicting none.", "caveats": ["By our own rule, a cell is partly crystallised if its cations' strongest Bragg peak is over half a perfect crystal's. Glassy ones have 0.15 to 0.4 of it, and some lie between.", "The hybrid's gaps of these glasses can miss those of real films by about 2 eV either way. Silica's is 9.9 eV against a measured 8.9 (Afanas'ev and Stesmans, 2000), and MgO's barriers on GaN are 2.3 eV for holes and 0.1 for electrons, against a measured 1.2 and 2.8 (Supardan and colleagues, 2019)."], "against_photoemission": "This very pair wasn't compared. In the check's La₂O₃ on GaN, the barrier for holes is 0.97 eV below one group's measured value. This design may miss by another amount.", "quench_ps": 13.8, "partly_crystallised": false, "strongest_bragg_peak_of_the_cations": 0.208, "barriers_ev": {"electrons": 2.306, "holes": 0.573}, "r2scan_gap_at_one_k_point_ev": 1.925, "largest_force_left_ev_angstrom": 0.472, "structure_from_learned_potential": {"lattice_angstrom": [[9.567, 5.524, 0.0], [-9.567, 5.524, 0.0], [0.0, 0.0, 47.444]], "sites_fractional": [["Ga", 0.9975, 0.5051, 0.5946], ["Ga", 0.1674, 0.8394, 0.5953], ["Ga", 0.9993, 0.0017, 0.5931], ["Ga", 0.1655, 0.3349, 0.5841], ["Ga", 0.3307, 0.6669, 0.5938], ["Ga", 0.3329, 0.167, 0.5825], ["Ga", 0.4986, 0.5027, 0.5889], ["Ga", 0.6656, 0.8344, 0.5883], ["Ga", 0.4996, 0.9994, 0.5896], ["Ga", 0.6637, 0.3335, 0.5899], ["Ga", 0.8326, 0.6708, 0.5935], ["Ga", 0.8308, 0.1645, 0.5907], ["N", 0.1649, 0.6702, 0.5799], ["N", 0.3332, 0.0002, 0.5777], ["N", 0.1667, 0.1685, 0.5764], ["N", 0.3318, 0.5014, 0.5769], ["N", 0.4951, 0.8304, 0.5771], ["N", 0.4988, 0.3351, 0.5761], ["N", 0.6658, 0.6674, 0.5774], ["N", 0.8354, 0.0021, 0.577], ["N", 0.6661, 0.1688, 0.5772], ["N", 0.8303, 0.5017, 0.5787], ["N", 0.0014, 0.837, 0.5791], ["N", 0.9975, 0.3354, 0.5793], ["Ga", 0.1664, 0.6674, 0.5382], ["Ga", 0.3325, 0.9966, 0.5357], ["Ga", 0.1644, 0.1652, 0.5346], ["Ga", 0.3347, 0.5025, 0.5355], ["Ga", 0.4988, 0.832, 0.5363], ["Ga", 0.5019, 0.3351, 0.5348], ["Ga", 0.6683, 0.6675, 0.5363], ["Ga", 0.8342, 0.0004, 0.5363], ["Ga", 0.6665, 0.1669, 0.5362], ["Ga", 0.8339, 0.5015, 0.5373], ["Ga", 0.0005, 0.8334, 0.5378], ["Ga", 0.9975, 0.3342, 0.5363], ["N", 0.0, 0.5, 0.5232], ["N", 0.1667, 0.8333, 0.5232], ["N", 0.0, 0.0, 0.5232], ["N", 0.1667, 0.3333, 0.5232], ["N", 0.3333, 0.6667, 0.5232], ["N", 0.3333, 0.1667, 0.5232], ["N", 0.5, 0.5, 0.5232], ["N", 0.6667, 0.8333, 0.5232], ["N", 0.5, 0.0, 0.5232], ["N", 0.6667, 0.3333, 0.5232], ["N", 0.8333, 0.6667, 0.5232], ["N", 0.8333, 0.1667, 0.5232], ["Ga", 0.0, 0.5, 0.4819], ["Ga", 0.1667, 0.8333, 0.4819], ["Ga", 0.0, 0.0, 0.4819], ["Ga", 0.1667, 0.3333, 0.4819], ["Ga", 0.3333, 0.6667, 0.4819], ["Ga", 0.3333, 0.1667, 0.4819], ["Ga", 0.5, 0.5, 0.4819], ["Ga", 0.6667, 0.8333, 0.4819], ["Ga", 0.5, 0.0, 0.4819], ["Ga", 0.6667, 0.3333, 0.4819], ["Ga", 0.8333, 0.6667, 0.4819], ["Ga", 0.8333, 0.1667, 0.4819], ["N", 0.1667, 0.6667, 0.4684], ["N", 0.3333, 1.0, 0.4684], ["N", 0.1667, 0.1667, 0.4684], ["N", 0.3333, 0.5, 0.4684], ["N", 0.5, 0.8333, 0.4684], ["N", 0.5, 0.3333, 0.4684], ["N", 0.6667, 0.6667, 0.4684], ["N", 0.8333, 1.0, 0.4684], ["N", 0.6667, 0.1667, 0.4684], ["N", 0.8333, 0.5, 0.4684], ["N", 0.0, 0.8333, 0.4684], ["N", 1.0, 0.3333, 0.4684], ["Ga", 0.1667, 0.6667, 0.4272], ["Ga", 0.3333, 1.0, 0.4272], ["Ga", 0.1667, 0.1667, 0.4272], ["Ga", 0.3333, 0.5, 0.4272], ["Ga", 0.5, 0.8333, 0.4272], ["Ga", 0.5, 0.3333, 0.4272], ["Ga", 0.6667, 0.6667, 0.4272], ["Ga", 0.8333, 1.0, 0.4272], ["Ga", 0.6667, 0.1667, 0.4272], ["Ga", 0.8333, 0.5, 0.4272], ["Ga", 0.0, 0.8333, 0.4272], ["Ga", 1.0, 0.3333, 0.4272], ["N", 0.0, 0.5, 0.4137], ["N", 0.1667, 0.8333, 0.4137], ["N", 0.0, 0.0, 0.4137], ["N", 0.1667, 0.3333, 0.4137], ["N", 0.3333, 0.6667, 0.4137], ["N", 0.3333, 0.1667, 0.4137], ["N", 0.5, 0.5, 0.4137], ["N", 0.6667, 0.8333, 0.4137], ["N", 0.5, 0.0, 0.4137], ["N", 0.6667, 0.3333, 0.4137], ["N", 0.8333, 0.6667, 0.4137], ["N", 0.8333, 0.1667, 0.4137], ["Ga", 0.0, 0.5, 0.3724], ["Ga", 0.1667, 0.8333, 0.3724], ["Ga", 0.0, 0.0, 0.3724], ["Ga", 0.1667, 0.3333, 0.3724], ["Ga", 0.3333, 0.6667, 0.3724], ["Ga", 0.3333, 0.1667, 0.3724], ["Ga", 0.5, 0.5, 0.3724], ["Ga", 0.6667, 0.8333, 0.3724], ["Ga", 0.5, 0.0, 0.3724], ["Ga", 0.6667, 0.3333, 0.3724], ["Ga", 0.8333, 0.6667, 0.3724], ["Ga", 0.8333, 0.1667, 0.3724], ["N", 0.1667, 0.6667, 0.3589], ["N", 0.3333, 1.0, 0.3589], ["N", 0.1667, 0.1667, 0.3589], ["N", 0.3333, 0.5, 0.3589], ["N", 0.5, 0.8333, 0.3589], ["N", 0.5, 0.3333, 0.3589], ["N", 0.6667, 0.6667, 0.3589], ["N", 0.8333, 1.0, 0.3589], ["N", 0.6667, 0.1667, 0.3589], ["N", 0.8333, 0.5, 0.3589], ["N", 0.0, 0.8333, 0.3589], ["N", 1.0, 0.3333, 0.3589], ["H", 0.3333, 1.0, 0.3374], ["H", 0.1667, 0.1667, 0.3374], ["H", 0.3333, 0.5, 0.3374], ["H", 0.5, 0.8333, 0.3374], ["H", 0.6667, 0.6667, 0.3374], ["H", 0.6667, 0.1667, 0.3374], ["H", 0.8333, 0.5, 0.3374], ["H", 0.0, 0.8333, 0.3374], ["H", 1.0, 0.3333, 0.3374], ["Ga", 0.0033, 0.4991, 0.0012], ["Ga", 0.1587, 0.8237, 0.0003], ["Ga", 0.9982, 0.9925, 0.0009], ["Ga", 0.1666, 0.3305, 0.9975], ["Ga", 0.3362, 0.6661, 0.0022], ["Ga", 0.3347, 0.1653, 0.0075], ["Ga", 0.4983, 0.5025, 0.995], ["Ga", 0.6682, 0.8312, 0.0026], ["Ga", 0.5028, 0.9971, 0.0013], ["Ga", 0.6712, 0.3326, 0.0008], ["Ga", 0.8308, 0.6592, 0.9987], ["Ga", 0.8355, 0.1657, 0.9976], ["N", 0.1694, 0.6639, 0.0145], ["N", 0.3317, 0.9947, 0.0124], ["N", 0.1666, 0.1639, 0.0134], ["N", 0.3328, 0.4955, 0.0125], ["N", 0.5016, 0.8329, 0.0154], ["N", 0.5025, 0.3351, 0.0117], ["N", 0.6632, 0.6609, 0.0131], ["N", 0.8349, 0.0015, 0.0132], ["N", 0.668, 0.1642, 0.0133], ["N", 0.8348, 0.4978, 0.0142], ["N", 0.9949, 0.8262, 0.0144], ["N", 0.0017, 0.328, 0.0132], ["Ga", 0.1668, 0.6657, 0.0553], ["Ga", 0.3328, 0.9971, 0.0554], ["Ga", 0.1646, 0.1669, 0.0553], ["Ga", 0.3335, 0.4987, 0.0539], ["Ga", 0.5003, 0.8329, 0.0558], ["Ga", 0.5028, 0.3368, 0.0548], ["Ga", 0.6662, 0.6651, 0.0542], ["Ga", 0.8335, 0.0012, 0.0546], ["Ga", 0.6681, 0.1666, 0.0546], ["Ga", 0.8343, 0.5009, 0.0549], ["Ga", 0.9984, 0.8317, 0.0549], ["Ga", 0.0002, 0.3322, 0.0542], ["N", 0.0, 0.5, 0.0682], ["N", 0.1667, 0.8333, 0.0682], ["N", 0.0, 0.0, 0.0682], ["N", 0.1667, 0.3333, 0.0682], ["N", 0.3333, 0.6667, 0.0682], ["N", 0.3333, 0.1667, 0.0682], ["N", 0.5, 0.5, 0.0682], ["N", 0.6667, 0.8333, 0.0682], ["N", 0.5, 0.0, 0.0682], ["N", 0.6667, 0.3333, 0.0682], ["N", 0.8333, 0.6667, 0.0682], ["N", 0.8333, 0.1667, 0.0682], ["Ga", 0.0, 0.5, 0.1095], ["Ga", 0.1667, 0.8333, 0.1095], ["Ga", 0.0, 0.0, 0.1095], ["Ga", 0.1667, 0.3333, 0.1095], ["Ga", 0.3333, 0.6667, 0.1095], ["Ga", 0.3333, 0.1667, 0.1095], ["Ga", 0.5, 0.5, 0.1095], ["Ga", 0.6667, 0.8333, 0.1095], ["Ga", 0.5, 0.0, 0.1095], ["Ga", 0.6667, 0.3333, 0.1095], ["Ga", 0.8333, 0.6667, 0.1095], ["Ga", 0.8333, 0.1667, 0.1095], ["N", 0.1667, 0.6667, 0.123], ["N", 0.3333, 1.0, 0.123], ["N", 0.1667, 0.1667, 0.123], ["N", 0.3333, 0.5, 0.123], ["N", 0.5, 0.8333, 0.123], ["N", 0.5, 0.3333, 0.123], ["N", 0.6667, 0.6667, 0.123], ["N", 0.8333, 1.0, 0.123], ["N", 0.6667, 0.1667, 0.123], ["N", 0.8333, 0.5, 0.123], ["N", 0.0, 0.8333, 0.123], ["N", 1.0, 0.3333, 0.123], ["Ga", 0.1667, 0.6667, 0.1642], ["Ga", 0.3333, 1.0, 0.1642], ["Ga", 0.1667, 0.1667, 0.1642], ["Ga", 0.3333, 0.5, 0.1642], ["Ga", 0.5, 0.8333, 0.1642], ["Ga", 0.5, 0.3333, 0.1642], ["Ga", 0.6667, 0.6667, 0.1642], ["Ga", 0.8333, 1.0, 0.1642], ["Ga", 0.6667, 0.1667, 0.1642], ["Ga", 0.8333, 0.5, 0.1642], ["Ga", 0.0, 0.8333, 0.1642], ["Ga", 1.0, 0.3333, 0.1642], ["N", 0.0, 0.5, 0.1777], ["N", 0.1667, 0.8333, 0.1777], ["N", 0.0, 0.0, 0.1777], ["N", 0.1667, 0.3333, 0.1777], ["N", 0.3333, 0.6667, 0.1777], ["N", 0.3333, 0.1667, 0.1777], ["N", 0.5, 0.5, 0.1777], ["N", 0.6667, 0.8333, 0.1777], ["N", 0.5, 0.0, 0.1777], ["N", 0.6667, 0.3333, 0.1777], ["N", 0.8333, 0.6667, 0.1777], ["N", 0.8333, 0.1667, 0.1777], ["Ga", 0.0, 0.5, 0.219], ["Ga", 0.1667, 0.8333, 0.219], ["Ga", 0.0, 0.0, 0.219], ["Ga", 0.1667, 0.3333, 0.219], ["Ga", 0.3333, 0.6667, 0.219], ["Ga", 0.3333, 0.1667, 0.219], ["Ga", 0.5, 0.5, 0.219], ["Ga", 0.6667, 0.8333, 0.219], ["Ga", 0.5, 0.0, 0.219], ["Ga", 0.6667, 0.3333, 0.219], ["Ga", 0.8333, 0.6667, 0.219], ["Ga", 0.8333, 0.1667, 0.219], ["N", 0.1667, 0.6667, 0.2325], ["N", 0.3333, 1.0, 0.2325], ["N", 0.1667, 0.1667, 0.2325], ["N", 0.3333, 0.5, 0.2325], ["N", 0.5, 0.8333, 0.2325], ["N", 0.5, 0.3333, 0.2325], ["N", 0.6667, 0.6667, 0.2325], ["N", 0.8333, 1.0, 0.2325], ["N", 0.6667, 0.1667, 0.2325], ["N", 0.8333, 0.5, 0.2325], ["N", 0.0, 0.8333, 0.2325], ["N", 1.0, 0.3333, 0.2325], ["H", 0.3333, 1.0, 0.254], ["H", 0.1667, 0.1667, 0.254], ["H", 0.3333, 0.5, 0.254], ["H", 0.5, 0.8333, 0.254], ["H", 0.6667, 0.6667, 0.254], ["H", 0.6667, 0.1667, 0.254], ["H", 0.8333, 0.5, 0.254], ["H", 0.0, 0.8333, 0.254], ["H", 1.0, 0.3333, 0.254], ["O", 0.3888, 0.0208, 0.831], ["O", 0.7963, 0.9578, 0.7618], ["La", 0.8067, 0.321, 0.6651], ["O", 0.6925, 0.3272, 0.9616], ["O", 0.6602, 0.1143, 0.8816], ["La", 0.8291, 0.8151, 0.9334], ["O", 0.5096, 0.9715, 0.9624], ["La", 0.7071, 0.2736, 0.8433], ["O", 0.4052, 0.7921, 0.8201], ["O", 0.0145, 0.3231, 0.6757], ["O", 0.6263, 0.395, 0.8738], ["O", 0.9092, 0.5296, 0.8248], ["O", 0.5459, 0.3895, 0.7243], ["O", 0.517, 0.9902, 0.6282], ["La", 0.7119, 0.749, 0.6674], ["O", 0.5175, 0.8357, 0.9178], ["O", 0.6395, 0.969, 0.6729], ["O", 0.3412, 0.6109, 0.7497], ["O", 0.0369, 0.0613, 0.6288], ["O", 0.1018, 0.2261, 0.8001], ["La", 0.9344, 0.8956, 0.7336], ["O", 0.1427, 0.8474, 0.7611], ["La", 0.172, 0.1277, 0.9328], ["O", 0.2298, 0.0535, 0.8682], ["O", 0.0192, 0.7703, 0.912], ["O", 0.4937, 0.478, 0.6272], ["La", 0.8765, 0.1752, 0.8974], ["O", 0.8276, 0.6853, 0.6314], ["La", 0.9405, 0.73, 0.7962], ["La", 0.375, 0.2946, 0.8751], ["O", 0.3766, 0.693, 0.9636], ["Si", 0.5146, 0.8323, 0.9518], ["O", 0.1885, 0.3152, 0.7092], ["O", 0.4315, 0.2449, 0.9191], ["O", 0.4473, 0.9467, 0.7209], ["La", 0.2532, 0.53, 0.672], ["O", 0.1018, 0.7614, 0.9652], ["Si", 0.5445, 0.3901, 0.6452], ["O", 0.9846, 0.4695, 0.9634], ["O", 0.4437, 0.9665, 0.7794], ["O", 0.1773, 0.3179, 0.9589], ["La", 0.8365, 0.0376, 0.807], ["La", 0.1262, 0.3555, 0.8447], ["O", 0.3214, 0.1863, 0.7994], ["O", 0.7813, 0.7158, 0.8862], ["Si", 0.434, 0.3566, 0.804], ["La", 0.3756, 0.9286, 0.6747], ["O", 0.9697, 0.3096, 0.7334], ["La", 0.2888, 0.5068, 0.9276], ["La", 0.5676, 0.6245, 0.7461], ["O", 0.2203, 0.7042, 0.6818], ["O", 0.3278, 0.63, 0.6306], ["La", 0.1864, 0.3766, 0.7594], ["Si", 0.4725, 0.9577, 0.8127], ["La", 0.4899, 0.0631, 0.9162], ["Si", 0.6576, 0.9915, 0.6396], ["O", 0.9399, 0.1069, 0.8521], ["Si", 0.2681, 0.9395, 0.8554], ["Si", 0.9667, 0.4592, 0.8015], ["La", 0.2569, 0.7228, 0.7751], ["La", 0.0255, 0.5918, 0.8809], ["La", 0.6407, 0.5873, 0.8511], ["O", 0.934, 0.3558, 0.864], ["La", 0.6828, 0.0174, 0.7242], ["O", 0.245, 0.0118, 0.6981], ["O", 0.2166, 0.568, 0.8697], ["O", 0.6127, 0.3114, 0.6288], ["O", 0.6713, 0.8614, 0.627], ["O", 0.7919, 0.7842, 0.825], ["O", 0.9382, 0.0883, 0.7037], ["O", 0.1907, 0.6798, 0.9194], ["O", 0.4196, 0.4301, 0.7758], ["O", 0.7882, 0.6275, 0.9611], ["La", 0.43, 0.7455, 0.8708], ["O", 0.4714, 0.5438, 0.6939], ["O", 0.1857, 0.3011, 0.896], ["O", 0.9725, 0.4961, 0.6325], ["O", 0.697, 0.8006, 0.7139], ["O", 0.7912, 0.1393, 0.6292], ["O", 0.048, 0.9741, 0.8065], ["O", 0.3803, 0.4112, 0.8311], ["O", 0.6348, 0.0448, 0.8209], ["O", 0.9599, 0.016, 0.9066], ["O", 0.8435, 0.3719, 0.9169], ["O", 0.1205, 0.8057, 0.8453], ["Si", 0.1547, 0.1172, 0.7913], ["O", 0.6566, 0.8397, 0.9633], ["La", 0.3377, 0.0515, 0.744], ["La", 0.9722, 0.9168, 0.8638], ["O", 0.1312, 0.4987, 0.8043], ["O", 0.5887, 0.3877, 0.8117], ["O", 0.348, 0.8985, 0.8787], ["O", 0.7981, 0.665, 0.755], ["O", 0.8988, 0.5154, 0.6951], ["La", 0.1191, 0.0835, 0.6714], ["La", 0.6352, 0.4614, 0.9276], ["La", 0.013, 0.6954, 0.6618], ["O", 0.0011, 0.9826, 0.9629], ["O", 0.9776, 0.5438, 0.7723], ["O", 0.191, 0.8749, 0.6331], ["O", 0.649, 0.4839, 0.6715], ["O", 0.4833, 0.4944, 0.9562], ["O", 0.8657, 0.2919, 0.8016], ["La", 0.8033, 0.4314, 0.7355], ["O", 0.7029, 0.2288, 0.7081], ["O", 0.1488, 0.1143, 0.7569], ["Si", 0.0204, 0.258, 0.7062], ["O", 0.262, 0.9591, 0.9316], ["Si", 0.148, 0.7912, 0.9327], ["Si", 0.8442, 0.3447, 0.9503], ["Si", 0.5082, 0.42, 0.694], ["O", 0.8328, 0.1929, 0.9577], ["O", 0.94, 0.8471, 0.6837], ["O", 0.4661, 0.5498, 0.8887], ["O", 0.4175, 0.296, 0.669]]}, "structure_after_r2scan": {"lattice_angstrom": [[9.567, 5.524, 0.0], [-9.567, 5.524, 0.0], [0.0, 0.0, 47.444]], "sites_fractional": [["Ga", 0.0004, 0.5064, 0.5947], ["Ga", 0.1697, 0.8439, 0.595], ["Ga", 0.0082, 0.0144, 0.5924], ["Ga", 0.1564, 0.3132, 0.5913], ["Ga", 0.3299, 0.6606, 0.5944], ["Ga", 0.3359, 0.1663, 0.5825], ["Ga", 0.4966, 0.5018, 0.5898], ["Ga", 0.6667, 0.8346, 0.5895], ["Ga", 0.4998, 0.9971, 0.5892], ["Ga", 0.6644, 0.3331, 0.5905], ["Ga", 0.8323, 0.6711, 0.594], ["Ga", 0.8317, 0.1664, 0.5915], ["N", 0.1675, 0.6729, 0.5801], ["N", 0.3361, 0.9999, 0.5769], ["N", 0.1722, 0.1655, 0.5737], ["N", 0.323, 0.4887, 0.5788], ["N", 0.4958, 0.8276, 0.5773], ["N", 0.5012, 0.3362, 0.5766], ["N", 0.6649, 0.6675, 0.5777], ["N", 0.8359, 0.0031, 0.5776], ["N", 0.6664, 0.1685, 0.5772], ["N", 0.8313, 0.5019, 0.5789], ["N", 0.0011, 0.8408, 0.5797], ["N", 0.9998, 0.3348, 0.5799], ["Ga", 0.167, 0.6678, 0.5385], ["Ga", 0.3328, 0.997, 0.5356], ["Ga", 0.1655, 0.1666, 0.534], ["Ga", 0.3314, 0.4989, 0.5374], ["Ga", 0.4988, 0.8312, 0.5366], ["Ga", 0.502, 0.3355, 0.5353], ["Ga", 0.6679, 0.6674, 0.5368], ["Ga", 0.8342, 0.0006, 0.5368], ["Ga", 0.6671, 0.1672, 0.5364], ["Ga", 0.834, 0.5014, 0.5376], ["Ga", 0.0004, 0.8345, 0.5382], ["Ga", 0.9998, 0.3344, 0.5376], ["N", 0.0, 0.5, 0.5232], ["N", 0.1667, 0.8333, 0.5232], ["N", 0.0, 0.0, 0.5232], ["N", 0.1667, 0.3333, 0.5232], ["N", 0.3333, 0.6667, 0.5232], ["N", 0.3333, 0.1667, 0.5232], ["N", 0.5, 0.5, 0.5232], ["N", 0.6667, 0.8333, 0.5232], ["N", 0.5, 0.0, 0.5232], ["N", 0.6667, 0.3333, 0.5232], ["N", 0.8333, 0.6667, 0.5232], ["N", 0.8333, 0.1667, 0.5232], ["Ga", 0.0, 0.5, 0.4819], ["Ga", 0.1667, 0.8333, 0.4819], ["Ga", 0.0, 0.0, 0.4819], ["Ga", 0.1667, 0.3333, 0.4819], ["Ga", 0.3333, 0.6667, 0.4819], ["Ga", 0.3333, 0.1667, 0.4819], ["Ga", 0.5, 0.5, 0.4819], ["Ga", 0.6667, 0.8333, 0.4819], ["Ga", 0.5, 0.0, 0.4819], ["Ga", 0.6667, 0.3333, 0.4819], ["Ga", 0.8333, 0.6667, 0.4819], ["Ga", 0.8333, 0.1667, 0.4819], ["N", 0.1667, 0.6667, 0.4684], ["N", 0.3333, 1.0, 0.4684], ["N", 0.1667, 0.1667, 0.4684], ["N", 0.3333, 0.5, 0.4684], ["N", 0.5, 0.8333, 0.4684], ["N", 0.5, 0.3333, 0.4684], ["N", 0.6667, 0.6667, 0.4684], ["N", 0.8333, 1.0, 0.4684], ["N", 0.6667, 0.1667, 0.4684], ["N", 0.8333, 0.5, 0.4684], ["N", 0.0, 0.8333, 0.4684], ["N", 1.0, 0.3333, 0.4684], ["Ga", 0.1667, 0.6667, 0.4272], ["Ga", 0.3333, 1.0, 0.4272], ["Ga", 0.1667, 0.1667, 0.4272], ["Ga", 0.3333, 0.5, 0.4272], ["Ga", 0.5, 0.8333, 0.4272], ["Ga", 0.5, 0.3333, 0.4272], ["Ga", 0.6667, 0.6667, 0.4272], ["Ga", 0.8333, 1.0, 0.4272], ["Ga", 0.6667, 0.1667, 0.4272], ["Ga", 0.8333, 0.5, 0.4272], ["Ga", 0.0, 0.8333, 0.4272], ["Ga", 1.0, 0.3333, 0.4272], ["N", 0.0, 0.5, 0.4137], ["N", 0.1667, 0.8333, 0.4137], ["N", 0.0, 0.0, 0.4137], ["N", 0.1667, 0.3333, 0.4137], ["N", 0.3333, 0.6667, 0.4137], ["N", 0.3333, 0.1667, 0.4137], ["N", 0.5, 0.5, 0.4137], ["N", 0.6667, 0.8333, 0.4137], ["N", 0.5, 0.0, 0.4137], ["N", 0.6667, 0.3333, 0.4137], ["N", 0.8333, 0.6667, 0.4137], ["N", 0.8333, 0.1667, 0.4137], ["Ga", 0.0, 0.5, 0.3724], ["Ga", 0.1667, 0.8333, 0.3724], ["Ga", 0.0, 0.0, 0.3724], ["Ga", 0.1667, 0.3333, 0.3724], ["Ga", 0.3333, 0.6667, 0.3724], ["Ga", 0.3333, 0.1667, 0.3724], ["Ga", 0.5, 0.5, 0.3724], ["Ga", 0.6667, 0.8333, 0.3724], ["Ga", 0.5, 0.0, 0.3724], ["Ga", 0.6667, 0.3333, 0.3724], ["Ga", 0.8333, 0.6667, 0.3724], ["Ga", 0.8333, 0.1667, 0.3724], ["N", 0.1667, 0.6667, 0.3589], ["N", 0.3333, 1.0, 0.3589], ["N", 0.1667, 0.1667, 0.3589], ["N", 0.3333, 0.5, 0.3589], ["N", 0.5, 0.8333, 0.3589], ["N", 0.5, 0.3333, 0.3589], ["N", 0.6667, 0.6667, 0.3589], ["N", 0.8333, 1.0, 0.3589], ["N", 0.6667, 0.1667, 0.3589], ["N", 0.8333, 0.5, 0.3589], ["N", 0.0, 0.8333, 0.3589], ["N", 1.0, 0.3333, 0.3589], ["H", 0.3333, 1.0, 0.3374], ["H", 0.1667, 0.1667, 0.3374], ["H", 0.3333, 0.5, 0.3374], ["H", 0.5, 0.8333, 0.3374], ["H", 0.6667, 0.6667, 0.3374], ["H", 0.6667, 0.1667, 0.3374], ["H", 0.8333, 0.5, 0.3374], ["H", 0.0, 0.8333, 0.3374], ["H", 1.0, 0.3333, 0.3374], ["Ga", 0.997, 0.4968, 0.9988], ["Ga", 0.1568, 0.8232, 0.9995], ["Ga", 0.9996, 0.9945, 0.0], ["Ga", 0.1668, 0.3333, 0.9959], ["Ga", 0.3345, 0.6647, 0.0019], ["Ga", 0.3329, 0.1651, 0.0073], ["Ga", 0.4968, 0.5009, 0.9958], ["Ga", 0.6672, 0.8303, 0.0023], ["Ga", 0.5023, 0.9971, 0.0011], ["Ga", 0.6666, 0.3312, 0.0025], ["Ga", 0.8297, 0.6607, 0.9979], ["Ga", 0.8337, 0.1639, 0.999], ["N", 0.1653, 0.6609, 0.0134], ["N", 0.3303, 0.9941, 0.0123], ["N", 0.1659, 0.1663, 0.0131], ["N", 0.3315, 0.4955, 0.0128], ["N", 0.5005, 0.8323, 0.0153], ["N", 0.4995, 0.3342, 0.0132], ["N", 0.6627, 0.6612, 0.0132], ["N", 0.8348, 0.9998, 0.0133], ["N", 0.6662, 0.1628, 0.0144], ["N", 0.8329, 0.499, 0.0141], ["N", 0.9947, 0.8273, 0.0141], ["N", 0.0014, 0.3301, 0.0126], ["Ga", 0.1659, 0.6648, 0.0544], ["Ga", 0.3326, 0.997, 0.055], ["Ga", 0.1642, 0.1674, 0.0548], ["Ga", 0.3331, 0.4985, 0.0537], ["Ga", 0.5002, 0.8328, 0.0555], ["Ga", 0.5019, 0.3365, 0.055], ["Ga", 0.6662, 0.6651, 0.054], ["Ga", 0.8335, 0.0007, 0.0544], ["Ga", 0.6675, 0.1661, 0.0549], ["Ga", 0.8347, 0.5016, 0.0545], ["Ga", 0.9982, 0.8317, 0.0544], ["Ga", 0.0008, 0.3333, 0.0535], ["N", 0.0, 0.5, 0.0682], ["N", 0.1667, 0.8333, 0.0682], ["N", 0.0, 0.0, 0.0682], ["N", 0.1667, 0.3333, 0.0682], ["N", 0.3333, 0.6667, 0.0682], ["N", 0.3333, 0.1667, 0.0682], ["N", 0.5, 0.5, 0.0682], ["N", 0.6667, 0.8333, 0.0682], ["N", 0.5, 0.0, 0.0682], ["N", 0.6667, 0.3333, 0.0682], ["N", 0.8333, 0.6667, 0.0682], ["N", 0.8333, 0.1667, 0.0682], ["Ga", 0.0, 0.5, 0.1095], ["Ga", 0.1667, 0.8333, 0.1095], ["Ga", 0.0, 0.0, 0.1095], ["Ga", 0.1667, 0.3333, 0.1095], ["Ga", 0.3333, 0.6667, 0.1095], ["Ga", 0.3333, 0.1667, 0.1095], ["Ga", 0.5, 0.5, 0.1095], ["Ga", 0.6667, 0.8333, 0.1095], ["Ga", 0.5, 0.0, 0.1095], ["Ga", 0.6667, 0.3333, 0.1095], ["Ga", 0.8333, 0.6667, 0.1095], ["Ga", 0.8333, 0.1667, 0.1095], ["N", 0.1667, 0.6667, 0.123], ["N", 0.3333, 1.0, 0.123], ["N", 0.1667, 0.1667, 0.123], ["N", 0.3333, 0.5, 0.123], ["N", 0.5, 0.8333, 0.123], ["N", 0.5, 0.3333, 0.123], ["N", 0.6667, 0.6667, 0.123], ["N", 0.8333, 1.0, 0.123], ["N", 0.6667, 0.1667, 0.123], ["N", 0.8333, 0.5, 0.123], ["N", 0.0, 0.8333, 0.123], ["N", 1.0, 0.3333, 0.123], ["Ga", 0.1667, 0.6667, 0.1642], ["Ga", 0.3333, 1.0, 0.1642], ["Ga", 0.1667, 0.1667, 0.1642], ["Ga", 0.3333, 0.5, 0.1642], ["Ga", 0.5, 0.8333, 0.1642], ["Ga", 0.5, 0.3333, 0.1642], ["Ga", 0.6667, 0.6667, 0.1642], ["Ga", 0.8333, 1.0, 0.1642], ["Ga", 0.6667, 0.1667, 0.1642], ["Ga", 0.8333, 0.5, 0.1642], ["Ga", 0.0, 0.8333, 0.1642], ["Ga", 1.0, 0.3333, 0.1642], ["N", 0.0, 0.5, 0.1777], ["N", 0.1667, 0.8333, 0.1777], ["N", 0.0, 0.0, 0.1777], ["N", 0.1667, 0.3333, 0.1777], ["N", 0.3333, 0.6667, 0.1777], ["N", 0.3333, 0.1667, 0.1777], ["N", 0.5, 0.5, 0.1777], ["N", 0.6667, 0.8333, 0.1777], ["N", 0.5, 0.0, 0.1777], ["N", 0.6667, 0.3333, 0.1777], ["N", 0.8333, 0.6667, 0.1777], ["N", 0.8333, 0.1667, 0.1777], ["Ga", 0.0, 0.5, 0.219], ["Ga", 0.1667, 0.8333, 0.219], ["Ga", 0.0, 0.0, 0.219], ["Ga", 0.1667, 0.3333, 0.219], ["Ga", 0.3333, 0.6667, 0.219], ["Ga", 0.3333, 0.1667, 0.219], ["Ga", 0.5, 0.5, 0.219], ["Ga", 0.6667, 0.8333, 0.219], ["Ga", 0.5, 0.0, 0.219], ["Ga", 0.6667, 0.3333, 0.219], ["Ga", 0.8333, 0.6667, 0.219], ["Ga", 0.8333, 0.1667, 0.219], ["N", 0.1667, 0.6667, 0.2325], ["N", 0.3333, 1.0, 0.2325], ["N", 0.1667, 0.1667, 0.2325], ["N", 0.3333, 0.5, 0.2325], ["N", 0.5, 0.8333, 0.2325], ["N", 0.5, 0.3333, 0.2325], ["N", 0.6667, 0.6667, 0.2325], ["N", 0.8333, 1.0, 0.2325], ["N", 0.6667, 0.1667, 0.2325], ["N", 0.8333, 0.5, 0.2325], ["N", 0.0, 0.8333, 0.2325], ["N", 1.0, 0.3333, 0.2325], ["H", 0.3333, 1.0, 0.254], ["H", 0.1667, 0.1667, 0.254], ["H", 0.3333, 0.5, 0.254], ["H", 0.5, 0.8333, 0.254], ["H", 0.6667, 0.6667, 0.254], ["H", 0.6667, 0.1667, 0.254], ["H", 0.8333, 0.5, 0.254], ["H", 0.0, 0.8333, 0.254], ["H", 1.0, 0.3333, 0.254], ["O", 0.416, 0.0632, 0.8328], ["O", 0.7786, 0.944, 0.7619], ["La", 0.8219, 0.3403, 0.6648], ["O", 0.6665, 0.3106, 0.9639], ["O", 0.6514, 0.0777, 0.8799], ["La", 0.84, 0.8307, 0.932], ["O", 0.507, 0.9677, 0.9623], ["La", 0.7378, 0.3092, 0.842], ["O", 0.427, 0.8376, 0.8179], ["O", 0.0328, 0.3465, 0.6762], ["O", 0.657, 0.4157, 0.8727], ["O", 0.9314, 0.5577, 0.8243], ["O", 0.5169, 0.3409, 0.7231], ["O", 0.5136, 0.9904, 0.6277], ["La", 0.7029, 0.7401, 0.6676], ["O", 0.5119, 0.8257, 0.9178], ["O", 0.6329, 0.9804, 0.6731], ["O", 0.3683, 0.6512, 0.7498], ["O", 0.0729, 0.1482, 0.6222], ["O", 0.1257, 0.2645, 0.7992], ["La", 0.9562, 0.9147, 0.7307], ["O", 0.1453, 0.8769, 0.7595], ["La", 0.1836, 0.1442, 0.9312], ["O", 0.2335, 0.0655, 0.8684], ["O", 0.0238, 0.7779, 0.9101], ["O", 0.5111, 0.4901, 0.6282], ["La", 0.8824, 0.1887, 0.8954], ["O", 0.828, 0.6874, 0.6317], ["La", 0.958, 0.7605, 0.7953], ["La", 0.3993, 0.3056, 0.8727], ["O", 0.3782, 0.6889, 0.9638], ["Si", 0.5136, 0.8295, 0.9517], ["O", 0.2034, 0.3291, 0.7083], ["O", 0.4374, 0.2457, 0.9172], ["O", 0.4555, 0.9849, 0.7193], ["La", 0.269, 0.5541, 0.6745], ["O", 0.0982, 0.7614, 0.9646], ["Si", 0.5471, 0.3903, 0.646], ["O", 0.9509, 0.4548, 0.9617], ["O", 0.4472, 0.0096, 0.7784], ["O", 0.1791, 0.3273, 0.9575], ["La", 0.8574, 0.078, 0.8031], ["La", 0.1541, 0.3871, 0.845], ["O", 0.3348, 0.2109, 0.7968], ["O", 0.784, 0.7669, 0.8838], ["Si", 0.4557, 0.3789, 0.8029], ["La", 0.3796, 0.9621, 0.6743], ["O", 0.0073, 0.355, 0.7342], ["La", 0.3121, 0.5248, 0.9226], ["La", 0.604, 0.684, 0.751], ["O", 0.2368, 0.7346, 0.6803], ["O", 0.3367, 0.6297, 0.6312], ["La", 0.2232, 0.4155, 0.7584], ["Si", 0.4902, 0.0024, 0.8106], ["La", 0.5007, 0.0743, 0.917], ["Si", 0.655, 0.9968, 0.64], ["O", 0.9419, 0.1324, 0.8496], ["Si", 0.2794, 0.9636, 0.8529], ["Si", 0.9953, 0.4942, 0.8009], ["La", 0.2726, 0.762, 0.7733], ["La", 0.0871, 0.646, 0.8755], ["La", 0.6569, 0.6056, 0.8519], ["O", 0.9679, 0.3967, 0.8671], ["La", 0.6857, 0.0283, 0.7225], ["O", 0.2277, 0.0276, 0.6975], ["O", 0.28, 0.6071, 0.8701], ["O", 0.6136, 0.3098, 0.6295], ["O", 0.6744, 0.8681, 0.6282], ["O", 0.7999, 0.7964, 0.8231], ["O", 0.9454, 0.1136, 0.7056], ["O", 0.1922, 0.6851, 0.9198], ["O", 0.455, 0.4635, 0.7751], ["O", 0.7909, 0.6399, 0.9604], ["La", 0.4865, 0.8137, 0.8676], ["O", 0.4813, 0.5441, 0.6964], ["O", 0.2062, 0.3174, 0.892], ["O", 0.9828, 0.5155, 0.6325], ["O", 0.7057, 0.8178, 0.7115], ["O", 0.7895, 0.1449, 0.6299], ["O", 0.0565, 0.0081, 0.8061], ["O", 0.4022, 0.4341, 0.83], ["O", 0.6555, 0.0903, 0.8157], ["O", 0.9713, 0.0392, 0.9059], ["O", 0.7777, 0.3139, 0.9181], ["O", 0.1396, 0.838, 0.8383], ["Si", 0.167, 0.1471, 0.7902], ["O", 0.6574, 0.8391, 0.9631], ["La", 0.3502, 0.0956, 0.7425], ["La", 0.979, 0.9467, 0.8612], ["O", 0.1605, 0.5407, 0.8047], ["O", 0.6034, 0.3948, 0.8119], ["O", 0.335, 0.8951, 0.8763], ["O", 0.8171, 0.6843, 0.7518], ["O", 0.9126, 0.5402, 0.6942], ["La", 0.1183, 0.1101, 0.6698], ["La", 0.6362, 0.4662, 0.9277], ["La", 0.0236, 0.7181, 0.6615], ["O", 0.0124, 0.9921, 0.9622], ["O", 0.0016, 0.576, 0.7716], ["O", 0.1912, 0.9035, 0.6317], ["O", 0.6466, 0.472, 0.6737], ["O", 0.4823, 0.4851, 0.9577], ["O", 0.897, 0.3264, 0.8011], ["La", 0.8282, 0.4568, 0.7355], ["O", 0.7426, 0.2526, 0.7085], ["O", 0.1518, 0.1391, 0.756], ["Si", 0.037, 0.2836, 0.7073], ["O", 0.2669, 0.9641, 0.9319], ["Si", 0.1487, 0.7967, 0.9322], ["Si", 0.811, 0.318, 0.9512], ["Si", 0.5007, 0.4089, 0.6952], ["O", 0.8169, 0.1776, 0.9601], ["O", 0.9427, 0.8731, 0.6796], ["O", 0.4984, 0.5357, 0.8944], ["O", 0.4104, 0.296, 0.6675]]}, "definitions": "The barrier for holes is the channel's valence edge less the insulator's, and that for electrons is the insulator's conduction edge less the channel's. By our own rule, the glass's valence edge passes over one filled level for every 20 anions, which in oxides usually puts it 0.2 to 0.7 eV under the highest, and with nitrogen can put it further. Its conduction edge passes over up to as many empty levels that are spread over fewer than ten atoms.", "run_times": ["r²SCAN and HSE06 on the channel's crystal (4 atoms): 11 s on 16 vCPUs (Intel Xeon).", "melt, quench and vibrations of the glass with PET-MAD, 6 runs (98 atoms): 1,743 to 2,119 s each on 4 vCPUs (AMD EPYC).", "r²SCAN relaxation of the glass in the DFT code, 6 runs (98 atoms): 202 to 848 s each on 16 vCPUs (AMD EPYC, Intel Xeon).", "levels of the glass in the DFT code, once with HSE06 and twice with dielectric-dependent PBE0, 6 runs (98 atoms): 207 to 514 s each on 16 vCPUs (AMD EPYC).", "melt and quench of the insulator on the channel with PET-MAD, 10 runs (283 atoms): 1,240 to 1,668 s each on 16 vCPUs (AMD EPYC).", "r²SCAN relaxation of the stack in the DFT code, 10 runs (373 atoms): 466 to 1,004 s each on 16 vCPUs (AMD EPYC, Intel Xeon)."]}